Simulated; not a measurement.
{"material": "amorphous Fe₆₀Co₂₄P₁₆", "nominal_atomic_percent": {"Co": 24.0, "Fe": 60.0, "P": 16.0}, "how_its_cells_were_made": "The learned potential PET-OMat-S 1.0 cooled 4 melts of about 100 atoms (starting temperature 1600 to 1700 K) at 18 to 19 K/ps, with its pressure corrected to DFT's, to 45% of their starting temperature, and then to 300 K in a few ps. VASP, in r²SCAN at one k-point, with collinear spin from a ferromagnetic start, then relaxed each glass's atoms and volume at 0 K. So fast a quench leaves more disorder than a real glass has, and the composition may really crystallise or unmix.", "cell": "Number 1 of 4. One cell's values scatter about the glass's.", "atoms_in_the_cell": {"Co": 24, "Fe": 60, "P": 16}, "structure": {"method": "A learned potential's quench, relaxed in r²SCAN by VASP.", "cubic_cell_side_angstrom": 10.528, "positions_angstrom": {"Co": [[5.72, 9.03, 5.86], [2.99, 8.13, 5.76], [2.0, 4.74, 8.77], [5.39, 3.24, 0.75], [5.13, 6.83, 6.66], [2.13, 0.83, 8.39], [3.68, 0.99, 3.32], [1.15, 5.96, 5.07], [9.52, 8.67, 6.98], [6.5, 9.0, 3.25], [7.98, 5.65, 9.41], [2.28, 3.98, 6.18], [2.23, 2.59, 4.12], [4.02, 7.86, 10.45], [3.99, 2.69, 9.37], [5.32, 1.56, 7.68], [3.62, 0.29, 5.99], [8.19, 1.95, 8.43], [7.15, 6.57, 3.39], [3.17, 4.89, 3.86], [8.47, 7.83, 10.35], [0.46, 6.82, 2.69], [7.92, 4.48, 5.09], [8.28, 1.76, 4.62]], "Fe": [[4.2, 9.42, 3.99], [1.91, 8.89, 9.42], [0.34, 7.67, 0.62], [6.13, 1.14, 10.14], [0.09, 9.6, 2.82], [3.78, 1.54, 1.06], [1.01, 5.19, 0.65], [5.47, 4.87, 4.87], [2.71, 6.45, 1.71], [2.27, 7.96, 3.51], [4.41, 2.66, 5.39], [0.09, 1.74, 3.91], [0.61, 2.82, 7.94], [1.32, 1.25, 1.96], [5.68, 6.49, 9.09], [5.18, 10.02, 1.46], [6.56, 7.38, 1.2], [8.02, 3.22, 0.43], [4.84, 7.08, 4.22], [3.44, 6.75, 8.2], [8.91, 4.07, 7.5], [4.04, 10.46, 9.72], [3.91, 9.06, 7.78], [6.8, 1.66, 2.19], [6.09, 8.87, 9.88], [10.2, 9.96, 0.38], [8.88, 7.97, 2.36], [9.36, 5.94, 3.98], [6.89, 5.26, 7.24], [10.45, 1.75, 10.11], [1.31, 1.51, 6.06], [0.86, 4.41, 3.07], [4.92, 5.64, 2.11], [8.11, 9.84, 8.99], [9.0, 5.59, 1.28], [9.95, 10.41, 5.37], [1.91, 2.99, 0.02], [1.46, 9.62, 6.83], [6.8, 2.82, 6.53], [7.72, 0.16, 6.59], [10.2, 0.35, 8.06], [9.22, 6.36, 6.47], [1.83, 10.29, 4.36], [6.38, 3.63, 9.0], [8.98, 3.51, 3.06], [2.58, 9.53, 1.61], [7.7, 9.79, 1.2], [9.28, 1.29, 1.99], [5.88, 0.66, 4.58], [10.16, 6.4, 8.95], [6.94, 4.43, 2.5], [8.22, 8.55, 4.98], [7.24, 7.93, 7.62], [0.27, 8.11, 4.96], [3.96, 5.03, 10.22], [10.32, 3.81, 5.28], [9.97, 4.1, 9.64], [1.25, 7.28, 7.29], [4.49, 4.4, 7.58], [4.72, 3.07, 2.99]], "P": [[6.46, 5.14, 0.37], [3.1, 4.04, 1.73], [4.39, 7.98, 2.17], [9.43, 1.92, 6.46], [0.51, 5.04, 7.14], [10.18, 8.67, 9.04], [1.83, 0.45, 10.47], [8.39, 1.0, 10.47], [7.03, 6.72, 5.53], [6.01, 10.06, 7.97], [8.29, 10.39, 3.53], [3.19, 2.35, 7.29], [2.09, 6.69, 9.95], [3.33, 5.88, 5.82], [10.35, 3.26, 1.27], [6.55, 2.92, 4.21]]}}, "density": {"method": "The volume that VASP's r²SCAN gave after the learned potential's quench.", "known_error": "Against 31 measured amorphous metals it was 3% high on average, and its root-mean-square error in a change was 9%.", "g_per_cm3": 7.49}}